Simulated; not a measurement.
{"formula": "Ba3NF3", "space_group": "P2_1/m", "property": "lattice thermal conductivity", "of": {"temperature_K": 600}, "method": {"name": "the phonons' Boltzmann equation with three-phonon, four-phonon and isotope scattering, and wave-like tunnelling between branches, on forces from r²SCAN", "program": "The DFT code, phono3py 4.13 and FourPhonon 1.3, with our own scripts for the force constants", "known_error": "In our tests near 300 K, some in PBEsol, crystals that were too anharmonic for this method or had imaginary modes came out at 0.3 to 4 times the measured value."}, "notes": ["The crystal is taken as perfectly ordered, and any mixing of its elements on one kind of site, as in a solid solution, would usually lower the conductivity, and greatly if their masses differ widely.", "An element's sites are numbered in the order in which the structure lists them.", "Wavevectors q are in the reciprocal axes of the conventional cell.", "The remaining notes are on the crystal's structure and ground state.", "The gap in r²SCAN is typically 20 to 30% too narrow, by our tests."], "caution": "Some of these results are doubtful; see the notes after them.", "structure": {"cell": {"a": 7.602, "b": 4.052, "c": 10.602, "beta": 102.14}, "sites": [["Ba", "2e", 0.0831, 0.25, 0.3677], ["Ba", "2e", 0.2247, 0.25, 0.9244], ["Ba", "2e", 0.5933, 0.25, 0.3453], ["N", "2e", 0.1675, 0.25, 0.657], ["F", "2e", 0.0103, 0.25, 0.108], ["F", "2e", 0.5544, 0.25, 0.0977], ["F", "2e", 0.6478, 0.25, 0.6053]], "relaxed_in": "r²SCAN", "starting_structure": "a calculated one from the Alexandria database"}, "values": {"conductivity_W_per_m_K": null}, "ground_state": {"method": "r²SCAN", "program": "dft", "energy_above_hull_meV_per_atom": 41, "magnetic_order": "none"}, "notes_on_the_results": {"notes": ["The conductivity isn't settled, since in displacements as large as thermal motion's at 600 K the cubic forces are 30.7% of the harmonic ones, and we trust force constants of the lattice at rest only up to 30%. The fitted force constants give no imaginary phonon.", "Its phonons' widths are on average 20.3% of their frequencies, counting none as over 100%, where we trust this perturbation theory only up to 8%. Without four-phonon scattering, whose calculated rates are unsure once they are so high, the mean width would be 11.9%. The solution itself came to 0.77 W/(m K), as a mean over directions. That and the figures below may be far off, and count as no values. In our tests, crystals that were too anharmonic mostly came out at 0.4 to 0.9 times their measured conductivities, but CuI at 4 times. The force constants were fitted to the forces in 100 randomly displaced supercells, with Born charges found by perturbation theory with r²SCAN.", "By direction, the solution came to 0.63 W/(m K) along a, 1.01 along b and 0.66 along c.", "The heat capacity is 1.79 MJ/(m³ K). In displacements as large as classical thermal motion's, the cubic forces are 31% of the harmonic ones. The strongest bonds set that figure, which says little of a loosely held atom. Over all the modes, most of which carry little heat, the phonons' widths are on average 20.3% of their frequencies, and would be 11.9% without four-phonon scattering. Four-phonon collisions make 27% of the scattering of those that carry the heat.", "Half of the heat is carried by phonons below 42 cm⁻¹, and nine tenths below 276, in a spectrum that reaches 423. Half is carried by free paths of over 2.2 nm, in modes that hold 1.8% of the heat capacity. Half is carried by phonons that are faster than 1.8 km/s, and half by those that live longer than 1.4 ps. These medians follow whichever modes still carry the heat, so more scattering can raise them.", "By frequency, in steps of 50 cm⁻¹ from zero, the shares of the heat are 56, 23, 5, 2, 2, 4 and 4%, with 4% above 350. By branch, counted from the lowest at each wavevector, the first 6 carry 16, 23, 16, 5, 3 and 2%, and the other 36 together 34%.", "These are the 8 modes with the largest shares of the heat on this mesh of 525 wavevectors, each with its number of equivalent wavevectors, its frequency, speed and lifetime, and their joint share: branch 2 at q = (1/7, 1/15, 0), ×4, 18 cm⁻¹, 2.1 km/s, 20 ps, 3.6%; branch 2 at q = (0, 0, 1/5), ×2, 13 cm⁻¹, 2.0 km/s, 30 ps, 3.2%; branch 2 at q = (1/7, 1/15, −1/5), ×4, 21 cm⁻¹, 2.1 km/s, 14 ps, 2.6%; branch 3 at q = (0, 1/15, 0), ×2, 22 cm⁻¹, 4.0 km/s, 6.8 ps, 2.3%; branch 3 at q = (1/7, 0, 0), ×2, 23 cm⁻¹, 3.6 km/s, 6.8 ps, 2.3%; branch 3 at q = (0, 1/15, 1/5), ×4, 32 cm⁻¹, 3.7 km/s, 3.7 ps, 2.2%; branch 1 at q = (0, 0, 1/5), ×2, 11 cm⁻¹, 1.8 km/s, 24 ps, 2.0%; branch 1 at q = (0, 1/15, 0), ×2, 11 cm⁻¹, 2.0 km/s, 20 ps, 1.7%. The modes nearest Γ also stand for the longer waves that the mesh misses, so their shares, and those of the lowest frequencies, depend on the mesh. The four-phonon rates are sampled at random, so the lifetime and share of a mode that is scattered mostly that way can be far off.", "It would be 20% higher without four-phonon scattering, the same with one isotope of each element, and the same by relaxation times, which treat every collision as resisting the flow. Tunnelling between modes gives 52% of it, or 0.40 W/(m K), which is left out of the shares of the heat above. Our own correction for the longest sound waves, which phono3py's mesh samples poorly, gives 6% of the conductivity. In grains of 100 nm, whose walls scatter every phonon, it is 0.73 W/(m K), or 95% as much. That includes 0.40 W/(m K) of tunnelling, which was calculated again with the walls' scattering added to the modes' widths. Of the heat in those grains, tunnelling aside, half is carried below 48 cm⁻¹ and nine tenths below 284, and the lowest three branches carry 51%. With tunnelling, the conductivity within such a grain is 0.60 W/(m K) along a, 0.97 along b and 0.62 along c. Tunnelling isn't calculated again for the mean values without four-phonon scattering and with one isotope of each element, but is held at 0.40 W/(m K).", "By the fitted force constants, the lowest optical mode at Γ is 38 cm⁻¹, with 85% of its kinetic energy on Ba (36% on Ba2 and 28% on Ba1) and 14% on F; and the lowest mode of the waves that double the cell, at q = (0, 0, 1/2), is 25 cm⁻¹, moving the atoms mostly along a, with 81% of its kinetic energy on Ba (59% on Ba2 and 14% on Ba1) and 19% on F. Under 40 cm⁻¹ the fit can be off by tens of cm⁻¹, and can hide a weak instability. A mode can be low because its atoms are heavy, so these shares needn't show which atom is held most loosely.", "At 600 K its phonons are strongly damped. Heat then also shifts their frequencies, which is left out, and can change the value by a third or more.", "A separate calculation of its harmonic spectrum, by frozen waves, found no imaginary mode at its own wavevectors."]}, "run_times": {"this_property": ["Drawing of randomly displaced supercells: 2 s on 4 vCPUs (AMD EPYC).", "r²SCAN single point, 104 runs: from 6 s (42 atoms, 2×2×2 k-mesh) to 39 s (70 atoms, 18 k-points) on 16 vCPUs, summing to 25 min.", "r²SCAN DFPT permittivity and Born charges with their ground state (14 atoms, 48 k-points, further k-points of its own for the field's response): 20 s on 16 vCPUs (AMD EPYC).", "phono3py and FourPhonon, phonon Boltzmann transport with three-phonon scattering and randomly sampled four-phonon processes, after a fit of force constants to given forces (14 atoms, 525 three-phonon q-points): 5.2 min on 16 vCPUs (AMD EPYC).", "Together these used 8.2 vCPU-hours."]}}